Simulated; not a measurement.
{"formula": "Y5Co2Te2", "space_group": "Cmcm", "property": "plasma frequency and Fermi velocity", "method": {"name": "r²SCAN+rVV10", "program": "The DFT code and BoltzTraP2 26.3.1", "known_error": "In our tests on 28 metals, its plasma frequencies missed the measured ones by 13% in the median and were mostly too high, most of all in the magnets Fe and FeSn, at 1.7 and 2.6 times the measured."}, "notes": ["BoltzTraP2 interpolated the bands from 258 irreducible k-points. The sums over the Fermi surface are at 300 K, without spin–orbit coupling. The plasma frequency is Drude's, unscreened. All electrons are taken to have one mean free path λ, which isn't calculated. Correlations that make electrons heavier are left out.", "These are the figures of the magnetic order that is given, and can change much with that order.", "The remaining notes are on the crystal's structure and ground state.", "r²SCAN+rVV10 can give a metal moments that are too large, or that the real one lacks, and can choose the wrong order."], "values": {"plasma_frequency_eV": 2.01, "rms_fermi_velocity_1e5_m_per_s": 2.44, "resistivity_times_mean_free_path_1e-16_ohm_m2": 31.8, "lowest_plasma_frequency_eV": 1.45, "highest_plasma_frequency_eV": 2.6, "resistivity_times_mean_free_path_along_best_axis_1e-16_ohm_m2": 19.7, "resistivity_times_mean_free_path_along_worst_axis_1e-16_ohm_m2": 53.1, "spin_polarisation_of_current_percent": -9}, "structure": {"cell": {"a": 3.956, "b": 15.111, "c": 14.981}, "sites": [["Y", "4c", 0, 0.1037, 0.25], ["Y", "8f", 0, 0.2442, 0.6269], ["Y", "8f", 0, 0.4614, 0.1205], ["Co", "4c", 0, 0.3272, 0.25], ["Co", "4c", 0, 0.9029, 0.25], ["Te", "8f", 0, 0.1168, 0.0389]], "relaxed_in": "r²SCAN+rVV10", "starting_structure": "a calculated one from the Materials Project"}, "ground_state": {"method": "r²SCAN+rVV10", "program": "dft", "energy_above_hull_meV_per_atom": 0, "magnetic_order": "ferrimagnetic"}, "notes_on_the_results": {"notes": ["The plasma frequency is 2.60 eV along a, 1.79 along c and 1.45 along b, with a root mean square of 2.01.", "The resistivity times λ is 19.7 × 10⁻¹⁶ Ω m² along a, 40.5 along c and 53.1 along b, with a harmonic mean of 31.8.", "The mean plasma frequency is 1.35 eV for the majority spin and 1.48 eV for the minority spin, which add in squares. In these sums the two spins have 0.32 and 0.33 states per eV and atom, with root-mean-square velocities of 2.35 and 2.51 × 10⁵ m/s. With one relaxation time, the current's spin polarisation is 9%, in favour of the minority spin."]}, "run_times": {"this_property": ["r²SCAN+rVV10 single point with band energies, 5 runs (18 atoms, 300 k-points, spin-polarised): from 95 s (bands at 48 k-points) to 2.6 min (bands at 320 k-points) on 16 vCPUs (AMD EPYC), summing to 11 min.", "BoltzTraP2, band interpolation and Boltzmann transport, 3 runs (18 atoms, 19 bands): from 3 s (48 irreducible k-points) to 3 s (258 irreducible k-points) on 4 vCPUs (AMD EPYC), summing to 9 s.", "Together these used 2.9 vCPU-hours."]}}